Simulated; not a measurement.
{"formula": "Rb3SrHg2Cl9", "space_group": "P-3m1", "property": "orbital make-up of the electronic states", "method": {"name": "r²SCAN+rVV10, with Löwdin's projections of the states", "program": "our DFT code", "known_error": "In our tests on 61 crystals, our DFT code and VASP agreed within 0.05 eV on a centre and 1 point on a share nine times in ten, but another choice of orbitals often changes a share by 10 to 60% of itself, and typically moves a centre by 0.1 eV, or by 0.3 for an early metal's d and 0.7 for a metal's p."}, "notes": ["Our DFT code projects the states on free atoms' orbitals, made orthogonal by Löwdin's method, and our own script averages over energy, so counts and shares are approximate.", "A shell's centre is the mean energy of the middle 80% of its filled states, over all its element's atoms, and its marks are the means around their 10% and 90% points. Its count includes its share of the bonds, so a formally empty shell has one too.", "Energies are from the valence-band top, and states are counted down to −17 eV. A shell may have gaps between its marks, so its centre is a mean and needn't be a level. Weight in a distant band can pull a mark far out, and the centre too.", "The shares of the highest filled and the lowest empty state are means over any states that are degenerate with them. Those within 0.3 eV can differ, since a flatter band nearby can outweigh that state.", "The empty d shell of Sr is projected on for the shares, and not for the counts.", "The d shell of Sr is wide enough to take in part of the neighbours' states, so its weight in the filled states can be too high.", "These states are calculated without spin–orbit coupling, which would split Hg 5d and Rb 4p.", "The remaining notes are on the crystal's structure and ground state.", "The gap of a halide in r²SCAN+rVV10 is typically 25 to 35% too narrow, by our tests."], "caution": "Some of these results are doubtful; see the notes after them.", "values": {"filled_shells": {"Rb 4p": {"electrons_per_atom": 6.0, "centre_eV": -9.44, "lower_mark_eV": -9.5, "upper_mark_eV": -9.3}, "Hg 5d": {"electrons_per_atom": 10.0, "centre_eV": -5.38, "lower_mark_eV": -6.0, "upper_mark_eV": -3.4}, "Cl 3p": {"electrons_per_atom": 5.7, "centre_eV": -1.59, "lower_mark_eV": -3.6, "upper_mark_eV": -0.8}}, "shares_within_0.3_eV_of_the_valence_band_top_percent": {"Cl 3p": 79, "Hg 5d": 18, "Sr 4d": 1, "the rest": 2}, "shares_within_0.3_eV_of_the_conduction_band_bottom_percent": {"Cl 3p": 21, "the rest": 79}, "shares_of_the_highest_filled_state_percent": {"Cl 3p": 81, "Hg 5d": 18, "the rest": 1}, "shares_of_the_lowest_empty_state_percent": {"Cl 3p": 17, "the rest": 83}}, "structure": {"cell": {"a": 7.519, "c": 9.497}, "sites": [["Rb", "1a", 0, 0, 0], ["Rb", "2d", "1/3", "2/3", 0.2922], ["Sr", "1b", 0, 0, 0.5], ["Hg", "2d", "1/3", "2/3", 0.8386], ["Cl", "3e", 0.5, 0, 0], ["Cl", "6i", 0.1681, 0.8319, 0.683]], "relaxed_in": "r²SCAN+rVV10", "starting_structure": "a calculated one from the Alexandria database"}, "ground_state": {"method": "r²SCAN+rVV10", "program": "our DFT code", "energy_above_hull_meV_per_atom": 67, "magnetic_order": "none"}, "notes_on_the_results": {"notes": ["The highest energy at which Rb 4p holds most of the states is −9.31 eV, and the next band begins 3.25 eV above that.", "The rest of the states lies in shells that aren't named, such as most elements' outer s, or in no orbital, as between the atoms. At the conduction-band bottom it is so large that the named shells are a poor description. Most metals' empty p shells aren't projected on, so their neighbours' counts and shares take in part of that weight."]}, "run_times": {"this_property": ["Our DFT code, r²SCAN+rVV10 single point with density of states, 2 runs (15 atoms, 48 k-points, 486-point k-mesh for the density of states): 12 to 13 s each on 16 vCPUs (AMD EPYC).", "Of these, the runs added for the analysis of the shells (methods run: r²SCAN+rVV10) used 3.5 vCPU-minutes.", "Of these, the runs added for the analysis of the band edges (methods run: r²SCAN+rVV10) used 3.2 vCPU-minutes.", "A calculation may also rest on runs that weren't added for it."]}}